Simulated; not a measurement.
{"formula": "Rh3InSnS2", "space_group": "R-3m", "property": "elastic stiffness", "method": {"name": "r²SCAN, from the stresses under strains of about 1% with the atoms relaxed, at 0 K", "program": "dft", "known_error": "In our tests of r²SCAN on semiconductors and insulators without moments, the bulk modulus was typically 6% from the measured one (167 crystals), and the shear modulus 4%, mostly too high (57). The strained cells have tetrahedra with Blöchl's correction."}, "notes": ["The constants are the independent ones, in Voigt's notation, with x along a and y in the plane of a and b.", "The first three moduli are a polycrystal's, as Hill's means of Reuss's and Voigt's bounds, and they give the sound speeds and the Debye temperature. The hydrostatic bulk modulus is a single crystal's, in the limit of zero pressure. The minimum conductivity is Cahill's estimate of what vibrations alone would carry in the same solid fully disordered, at high temperature, and isn't the crystal's.", "An elastically stable crystal can still have unstable vibrations.", "The values leave out spin–orbit coupling.", "The remaining notes are on the crystal's structure and ground state.", "The ground state's two gaps alone don't show whether spin–orbit coupling has inverted the bands.", "With spin–orbit coupling a gap in r²SCAN is usually too narrow, unless the bands are inverted, so it needn't be nearer the real one than the gap without."], "caution": "The crystal's structure or ground state is in some doubt; see the notes after the results.", "values": {"bulk_modulus_GPa": 118, "shear_modulus_GPa": 64.3, "young_modulus_GPa": 163, "poisson_ratio": 0.27, "elastically_stable": true, "elastic_constants_GPa": {"C11": 228, "C12": 79.7, "C13": 66.0, "C33": 188, "C44": 55.9, "C14": -12.3}, "density_g_per_cm3": 8.09, "hydrostatic_bulk_modulus_GPa": 117, "bulk_modulus_bounds_GPa": [117, 118], "shear_modulus_bounds_GPa": [62.7, 65.9], "universal_anisotropy_index": 0.27, "bulk_over_shear_modulus": 1.83, "young_moduli_along_x_y_z_GPa": [184, 184, 159], "linear_compressibilities_along_x_y_z_per_TPa": [2.48, 2.48, 3.58], "longitudinal_sound_speed_km_per_s": 5.02, "transverse_sound_speed_km_per_s": 2.82, "mean_sound_speed_km_per_s": 3.14, "debye_temperature_K": 358, "minimum_lattice_thermal_conductivity_W_per_m_K": 0.87}, "structure": {"cell": {"a": 5.614, "c": 13.685}, "sites": [["Rh", "9d", 0.5, 0, 0.5], ["In", "3a", 0, 0, 0], ["Sn", "3b", 0, 0, 0.5], ["S", "6c", 0, 0, 0.2856]], "relaxed_in": "r²SCAN", "starting_structure": "a calculated one from the Open Quantum Materials Database"}, "ground_state": {"method": "r²SCAN", "program": "dft", "energy_above_hull_meV_per_atom": 0, "magnetic_order": "none"}, "notes_on_the_results": {"notes": ["The remaining notes are on the crystal's structure and ground state.", "In r²SCAN, a gap as narrow as this crystal's is often half the real one, or less."]}, "run_times": {"this_property": ["r²SCAN relaxation in a fixed cell for the elastic constants, 4 runs (7 atoms, 12×12×12 k-mesh, 3 steps): 19 to 24 s each on 16 vCPUs (AMD EPYC), summing to 83 s."]}}